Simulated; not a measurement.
{"formula": "Ca5Ga6O14", "space_group": "Cmc2_1", "property": "Seebeck coefficient against doping and temperature", "of": {"carriers": "holes"}, "method": {"name": "Boltzmann equation at a constant relaxation time, on r²SCAN's bands with spin–orbit coupling", "program": "The DFT code and BoltzTraP2 26.3.1", "known_error": "In our only tests with gaps over 1 eV in r²SCAN, on three oxides and TiCoSb, whose gaps reach 2.2 eV, it fell short of all 14 measured coefficients, typically by a third. Our checks add no k-points between the lines that a note describes, so a value can occasionally be off by several times what they show, above all where many bands cross near an edge, as in a supercell."}, "notes": ["Each mass is that of one parabolic band with as many holes and the same conductivity or Seebeck coefficient.", "The values without an axis are for grains of all orientations side by side.", "While one sign of carrier conducts, the coefficient depends on how the relaxation time changes with energy, and not on its length. The second set of values has scattering in proportion to the density of states, which in doped crystals missed measurements by more, nearly always falling short, and sometimes had the wrong sign.", "Doping only moves the Fermi level in the static crystal's bands, which is crude at 10²¹ per cm³. Phonon drag and polarons are left out, and whether the crystal can be so doped or so heated isn't calculated.", "The remaining notes are on the crystal's structure and ground state.", "The gap in r²SCAN is typically 20 to 30% too narrow, by our tests."], "caution": "Some of these results are doubtful; see the notes after them.", "values": {"net_doping_per_cm3": [1e+18, 1e+19, 1e+20, 1e+21], "seebeck_coefficient_microvolt_per_K": {"300 K": [728, 529, 332, 137], "600 K": [785, 586, 388, 189], "900 K": [819, 620, 422, 223]}, "seebeck_coefficient_with_scattering_by_density_of_states_microvolt_per_K": {"300 K": [670, 472, 278, 100], "600 K": [752, 553, 355, 160], "900 K": [793, 594, 396, 198]}, "seebeck_coefficient_by_axis_microvolt_per_K": {"a": {"300 K": [727, 528, 330, 131], "600 K": [781, 583, 384, 185], "900 K": [815, 617, 418, 220]}, "b": {"300 K": [731, 533, 337, 150], "600 K": [792, 594, 395, 197], "900 K": [822, 624, 425, 226]}, "c": {"300 K": [722, 523, 325, 126], "600 K": [777, 578, 380, 181], "900 K": [820, 621, 423, 226]}}, "conductivity_over_relaxation_time_1e18_per_ohm_m_s": {"300 K": [0.0058, 0.058, 0.57, 4.8], "600 K": [0.0032, 0.032, 0.32, 2.8], "900 K": [0.0021, 0.021, 0.21, 1.9]}, "conductivity_over_relaxation_time_by_axis_1e18_per_ohm_m_s": {"a": {"300 K": [0.0078, 0.078, 0.76, 6.4], "600 K": [0.0043, 0.042, 0.42, 3.7], "900 K": [0.0027, 0.027, 0.27, 2.4]}, "b": {"300 K": [0.0065, 0.064, 0.63, 5.4], "600 K": [0.0038, 0.038, 0.38, 3.4], "900 K": [0.0025, 0.025, 0.25, 2.3]}, "c": {"300 K": [0.0032, 0.032, 0.31, 2.6], "600 K": [0.0017, 0.017, 0.17, 1.4], "900 K": [0.0011, 0.011, 0.1, 0.95]}}, "fermi_level_below_the_valence_band_top_eV": {"300 K": [-0.16, -0.1, -0.04, 0.03], "600 K": [-0.39, -0.27, -0.15, -0.02], "900 K": [-0.63, -0.45, -0.27, -0.09]}, "conductivity_mass_in_electron_masses": {"300 K": [4.8, 4.9, 5.0, 5.9], "600 K": [8.7, 8.7, 8.8, 9.9], "900 K": [13, 13, 14, 15]}, "seebeck_mass_in_electron_masses": {"300 K": [6.1, 6.1, 6.1, 5.4], "600 K": [4.8, 4.8, 4.7, 4.4], "900 K": [4.1, 4.1, 4.1, 3.9]}, "highest_power_factor_over_relaxation_time_1e10_W_per_m_K2_s": {"300 K": 10, "600 K": 10, "900 K": 9.4}, "doping_at_that_power_factor_per_cm3": {"300 K": 6e+20, "600 K": 9e+20, "900 K": 1e+21}, "seebeck_coefficient_at_that_power_factor_microvolt_per_K": {"300 K": 185, "600 K": 196, "900 K": 223}, "gap_of_these_bands_eV": 3.83}, "structure": {"cell": {"a": 11.49, "b": 11.269, "c": 10.473}, "sites": [["Ca", "4a", 0, 0.0268, 0], ["Ca", "8b", 0.1427, 0.316, 0.0452], ["Ca", "8b", 0.1586, 0.3999, 0.4974], ["Ga", "4a", 0, 0.1997, 0.3049], ["Ga", "4a", 0, 0.4997, 0.2799], ["Ga", "8b", 0.1437, 0.1453, 0.7371], ["Ga", "8b", 0.244, 0.097, 0.2687], ["O", "4a", 0, 0.1129, 0.6723], ["O", "4a", 0, 0.2005, 0.1314], ["O", "4a", 0, 0.3534, 0.3672], ["O", "4a", 0, 0.4884, 0.1082], ["O", "8b", 0.1253, 0.1245, 0.3794], ["O", "8b", 0.1263, 0.4342, 0.8665], ["O", "8b", 0.1608, 0.1494, 0.9096], ["O", "8b", 0.2138, 0.2781, 0.6626], ["O", "8b", 0.2346, 0.028, 0.654]], "relaxed_in": "r²SCAN", "starting_structure": "a calculated one from the Materials Project"}, "ground_state": {"method": "r²SCAN", "program": "dft", "energy_above_hull_meV_per_atom": 2, "magnetic_order": "none"}, "notes_on_the_results": {"notes": ["The bands have a gap of 3.83 eV, against a gap of 3.83 eV without spin–orbit coupling.", "Within 0.3 eV of their top, the valence bands have maxima at Γ (one valley), at Γ (one valley, 0.03 eV lower), at the zone-boundary point k = (1, 0, 0) (one valley, 0.05 eV lower), at the zone-boundary point k = (0, 0, 0.5) (one valley, 0.08 eV lower) and further off at other points. Here k is in the reciprocal axes of the conventional cell. Valleys with a barrier of under 15 meV between them count as one. Where two bands cross, the interpolation can make the crossing look like a valley.", "The sums count the calculated bands' states within 1.2 eV of the band edges, with BoltzTraP2's limit on the Fermi function's argument (fd._FD_XMAX) set to 60. For the second set, our script finds the mean squared velocity at each energy in bins of 0.005 meV, on up to eight randomly shifted k-meshes.", "BoltzTraP2 interpolated the bands from 219 k-points that symmetry leaves distinct, and misses further points near the edges by about 2 meV. The crystal's lattice planes lie up to 10.5 Å apart, so each k-point near a band edge was put on a line of 12 across the zone, at right angles to those planes. As a check, the sums were repeated with lines of half as many, and with a Fourier series that is smoother from one line to the next, each time with other random shifts. That changes the given tables of Seebeck coefficients and conductivities by 4% or less, with a coefficient's size taken as at least 86 μV/K and at most 500.", "The highest power factor is sought among the dopings of 10¹⁷ to 10²¹ per cm³ that give the coefficient the carriers' own sign, and leave the Fermi level within 0.5 eV of the gap. At 900 K it is still rising at one of those limits."]}, "run_times": {"this_property": ["r²SCAN+SOC single point with band energies, 3 runs (50 atoms, 16 k-points): from 1.8 min (bands at 18 k-points) to 5.3 min (bands at 70 k-points) on 16 vCPUs (AMD EPYC), summing to 9.3 min.", "r²SCAN+SOC single point with band energies, 2 runs (50 atoms, 16 k-points, bands at 69 k-points): 5.5 to 25 min each on 16 vCPUs (Intel Xeon).", "BoltzTraP2, band interpolation and Boltzmann transport, 3 runs (50 atoms, 74 bands): from 43 s to 57 s (both of those: 219 irreducible k-points) on 4 vCPUs (AMD EPYC), summing to 2.5 min.", "BoltzTraP2, band interpolation and search for valleys (50 atoms, 74 bands, 87 irreducible k-points): 2 s on 4 vCPUs (Intel Xeon).", "Together these used 11 vCPU-hours."]}}